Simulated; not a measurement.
{"formula": "InGa7As8", "space_group": "F-43m", "property": "Seebeck coefficient against doping and temperature", "of": {"carriers": "electrons"}, "method": {"name": "Boltzmann equation at a constant relaxation time, on HSE06's bands with spin–orbit coupling, as our own script fitted them to its levels and r²SCAN's", "program": "The DFT code and BoltzTraP2 26.3.1", "known_error": "In our tests on 16 doped crystals with gaps under 1 eV in r²SCAN, it missed 66 measured coefficients by 20 μV/K in the median, and nine in ten by under 70."}, "notes": ["BoltzTraP2 interpolated the bands from 59 k-points that symmetry leaves distinct, and misses further points near the edges by about 1 meV.", "Each mass is that of one parabolic band with as many electrons and the same conductivity or Seebeck coefficient.", "While one sign of carrier conducts, the coefficient depends on how the relaxation time changes with energy, and not on its length. The second set of values has scattering in proportion to the density of states, which in doped crystals missed measurements by more, nearly always falling short, and sometimes had the wrong sign.", "Doping only moves the Fermi level in the static crystal's bands, which is crude at 10²¹ per cm³. Phonon drag and polarons are left out, and whether the crystal can be so doped or so heated isn't calculated."], "caution": "Some of these results are doubtful; see the notes after them.", "values": {"net_doping_per_cm3": [1e+18, 1e+19, 1e+20, 1e+21], "seebeck_coefficient_microvolt_per_K": {"300 K": [-152, -46, null, null], "600 K": [-237, -91, null, null], "900 K": [-304, -148, -132, null]}, "seebeck_coefficient_with_scattering_by_density_of_states_microvolt_per_K": {"300 K": [-104, -15, null, null], "600 K": [-176, -35, null, null], "900 K": [-227, -62, 46, null]}, "conductivity_over_relaxation_time_1e18_per_ohm_m_s": {"300 K": [0.41, 3.1, null, null], "600 K": [0.36, 2.9, null, null], "900 K": [0.31, 2.6, 14, null]}, "undoped_seebeck_coefficient_microvolt_per_K": {"600 K": -600, "900 K": -380}, "undoped_seebeck_coefficient_with_scattering_by_density_of_states_microvolt_per_K": {"600 K": -818, "900 K": -536}, "undoped_conductivity_over_relaxation_time_1e18_per_ohm_m_s": {"600 K": 0.0002, "900 K": 0.0092}, "undoped_carriers_of_each_sign_per_cm3": {"600 K": 460000000000000.0, "900 K": 2.4e+16}, "fermi_level_above_the_conduction_band_bottom_eV": {"300 K": [0.05, 0.23, null, null], "600 K": [0.0, 0.21, null, null], "900 K": [-0.06, 0.17, 0.5, null]}, "conductivity_mass_in_electron_masses": {"300 K": [0.07, 0.091, null, null], "600 K": [0.078, 0.097, null, null], "900 K": [0.09, 0.11, 0.2, null]}, "seebeck_mass_in_electron_masses": {"300 K": [0.062, 0.071, null, null], "600 K": [0.066, 0.075, null, null], "900 K": [0.075, 0.092, 0.37, null]}, "highest_power_factor_over_relaxation_time_1e10_W_per_m_K2_s": {"300 K": 1.2, "600 K": 8.8, "900 K": 24}, "doping_at_that_power_factor_per_cm3": {"300 K": 6e+19, "600 K": 7e+19, "900 K": 1e+20}, "seebeck_coefficient_at_that_power_factor_microvolt_per_K": {"300 K": -35, "600 K": -88, "900 K": -132}, "with_a_coefficient_of_at_least_100_microvolt_per_K": {"highest_power_factor_over_relaxation_time_1e10_W_per_m_K2_s": {"300 K": 0.94, "600 K": 2.6}, "doping_at_that_power_factor_per_cm3": {"300 K": 1e+18, "600 K": 4e+18}, "seebeck_coefficient_at_that_power_factor_microvolt_per_K": {"300 K": -134, "600 K": -135}}, "gap_of_these_bands_eV": 1.0}, "structure": {"cell": {"a": 11.448}, "sites": [["In", "4a", 0, 0, 0], ["Ga", "4b", 0.5, 0.5, 0.5], ["Ga", "24g", 0.0001, 0.25, 0.25], ["As", "16e", 0.1298, 0.1298, 0.1298], ["As", "16e", 0.625, 0.625, 0.625]], "relaxed_in": "r²SCAN", "starting_structure": "an ordered model of a disordered alloy, made by putting other elements into a structure from the Materials Project or the Crystallography Open Database and relaxing it with the learned potential PET-OMat"}, "ground_state": {"method": "r²SCAN", "program": "dft", "energy_above_hull_meV_per_atom": 14, "magnetic_order": "none"}, "notes_on_the_results": {"notes": ["The bands are r²SCAN's, corrected by a fit to HSE06's own levels at 33 k-points. Near the edges the fit misses a point that is left out of it by about 6 meV, on average.", "The bands have a gap of 1.00 eV, against a gap of 0.57 eV in r²SCAN with spin–orbit coupling. HSE06 was made self-consistent on a thin k-mesh, which can widen a narrow gap by about 0.05 eV.", "Within 0.3 eV of their bottom, the conduction bands have minima at Γ (one valley).", "The undoped values hang on the gap, and the coefficient above all on the assumption that electrons and holes have the same relaxation time. At 600 and 900 K they hold only for a perfect crystal, since a real one's defects can outnumber so few carriers. At 600 K the coefficient can be tens of μV/K off, since the sums count no state over 18 kT from the Fermi level. At 300 K the gap is too wide for the sums to give them.", "A null Seebeck coefficient at one doping is where the Fermi level would lie over 0.5 eV beyond the gap, which wasn't calculated.", "The highest power factor is sought among the dopings of 10¹⁷ to 10²¹ per cm³ that give the coefficient the carriers' own sign, and leave the Fermi level within 0.5 eV of the gap. At 300, 600 and 900 K it is still rising at one of those limits. At 300 and 600 K its coefficient is under 100 μV/K in size, so the carriers' own conduction of heat would leave a poor thermoelectric.", "The remaining notes are on the crystal's structure and ground state.", "At its size, the gap in r²SCAN is typically 20 to 40% too narrow, by our tests, and can be under half the real one."]}, "run_times": {"this_property": ["r²SCAN+SOC single point with band energies, 5 runs (16 atoms, 4×4×4 k-mesh): from 18 s (bands at 3 k-points) to 58 s (bands at 40 k-points) on 16 vCPUs (AMD EPYC), summing to 2.9 min.", "Gaussian-process model of a hybrid's correction to the bands, 3 runs: 1 to 2 s each on 4 vCPUs (AMD EPYC), summing to 5 s.", "HSE06+SOC single point with band energies, 3 runs (16 atoms, 2×2×2 k-mesh, light settings): from 2.6 min (bands at 9 k-points) to 3.8 min (bands at 12 k-points) on 32 vCPUs (AMD EPYC), summing to 9.3 min.", "BoltzTraP2, band interpolation and Boltzmann transport (16 atoms, 26 bands, 59 irreducible k-points): 6 s on 4 vCPUs (AMD EPYC).", "BoltzTraP2, band interpolation and search for valleys (16 atoms, 26 bands, 59 irreducible k-points): 5 s on 4 vCPUs (AMD EPYC).", "Together these used 5.8 vCPU-hours."]}}